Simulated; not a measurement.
{"film": "amorphous In–Zn oxide (In:Zn = 1:2)", "defect": "a proton", "series": "Protons in whole cells of amorphous In–Ga–Zn oxides, from film to film", "method": "Plane-wave PAW DFT in our DFT code, at the one k-point (¼, ¼, ¼) and at the film's own fixed lattice. r²SCAN found the structures, with the middle of a smooth cutoff at 330 eV in the searches and then at 540 eV. HSE06, DD-PBE0 and HISS are single points at those structures, at 510 eV. DD-PBE0 has 1/ε∞ = 0.249 of exact exchange, by the film's calculated ε∞, and HISS is a double range-separated hybrid. An even number of electrons was relaxed without spin, and then tested for a lower magnetic state in r²SCAN, but not in the hybrids. \"HSE06, relaxed\" has each structure converged again in HSE06. The search alone was at the k-point (½, ½, ½). A site is named by the metals about its O in the perfect film. The proton was relaxed from three starts on every O, and from more on the lower ones, with no anneal of the film. The hydride was relaxed in holes throughout the cell, and again about the lowest. A minimum or a hop wasn't kept if its atoms that move over 0.5 Å are 20 or more, and form a chain across the cell, and so join their own images. A glass can relax for good when it's disturbed. So at low or limiting minima the defect was undone and the film relaxed, and any gain of over 0.05 eV was added back there, and at each minimum that is nearer to that film than to the first. That test can miss a gain, so a low site may still owe some of its depth to one. It can also find a gain that a form hadn't taken, which puts that form too high. At −1, H was also searched throughout the cell as a hydroxyl beside two electrons that metals trap, mostly by drawing two metals together as the O between them made way. That search was at (¼, ¼, ¼), and passed over any form whose undoing left the glass itself lower. Each such form has its own correction for images. It had no hops, so how fast it arises is unknown. Hops between those minima were then tried in rounds, the likeliest to carry the flow first, by nudged elastic bands or from guessed saddles, and each saddle was converged and relaxed down both sides. It gets the lesser of their gains, and lies no lower than either. A converged elastic band also joins its own ends, at its top, and a low one that failed to was run longer, with twice the images. A band can step over a narrow saddle or a gain, or pass through a minimum or a hop that spans the cell, and so may join its ends too low. The search paired only minima whose O lie within 3.5 Å in the perfect film, and tried at most two hops between two O. But the film can shift two O together, so a last stage also allowed pairs whose O lie further apart, and any hop that was guessed to be low. It tried those that were likely to lower the way across, in up to six rounds. The long-range barrier is the top of the lowest way that was found from a site to its own periodic image, over the cell's lowest site, without the zero-point energy. The diffusivity D is that of one defect in equilibrium on the whole periodic network, as the mean of three axes. The search aims at the lowest way in any direction, so D is often that of one channel, which repeats from cell to cell. Rates are from harmonic transition-state theory with quantum modes and no thermal expansion, times Skodje and Truhlar's tunnelling factor for a parabolic barrier. A prefactor is one saddle's rate divided by exp(−barrier/kT), so it includes the zero-point energy, which the barrier leaves out. Every method's rate has r²SCAN's prefactor, in which any other mode within 15 cm⁻¹ of zero counts as 15. The modes are the whole cell's, at the search's settings. A site's share of the time includes its vibrations' free energy, and a rate from the lowest site counts only for that site's share. Only the sites and saddles that matter most were converged at 540 eV, and have their own hybrids and modes. The rest keep the search's energies, moved as those moved on average, though a hybrid can reorder them by a few tenths of an eV. A linear fit of ours, of the hybrids' energies to interatomic distances, then picked any further minima of charge +1 that a hybrid might put under the lowest, and up to three of those were converged too. One was passed over if it lay in another relaxed film, or if its own or a neighbour's undoing showed a gain in r²SCAN, or by that fit one of over half its depth in a hybrid. No value is the fit's. It also picked saddles to converge, where their assumed heights made a hybrid's way across seem too low or too high. A step's free energy is never taken as lower than that of either end. Where unconverged minima more than halved D in that way, the weightiest were converged too. A missed hop would make D too low, and a missed deeper site too high. A real film also has rarer and deeper sites than one cell, and other defects that trap, so fewer defects should move more slowly there. A formation energy has the Fermi level at the same method's conduction edge, with the atoms at rest, counts O from ½O₂ and H from ½H₂, and has Kumagai and Oba's correction for a charge's images, as the mean over the cell's converged structures at that charge. The level is the Fermi level at which the lowest forms that were found at the two charges tie, wherever they lie in the cell. It's counted from that edge, so one in the gap is negative. D at the edge is for the Fermi level at the conduction edge, if the proton freely becomes the cell's lowest hydride or, where that was searched, its lowest hydroxyl beside two trapped electrons, which are assumed not to move. It counts H's own three modes in each. A hydride can in fact hop, which may raise it by several decades where the (+1/−1) level is in the gap, while a lower form at −1 would lower it. In, Ga and Zn count as bonded to O within 2.65, 2.35 and 2.5 Å, and to H within 2.45, 2.2 and 2.25. A bond to O is broken or made if it passes that by 0.15 Å on both sides.", "film's_making": "The film is modelled by 7 cubic, periodic and stoichiometric cells of 156 atoms, with no surface and no hydrogen of their own. A learned potential cooled each from a melt, at 10 K/ps from 1,900 to 700 K, at no pressure. 1 more of this film's cells was dropped for beginning to crystallise. r²SCAN relaxed the cells to zero pressure, though a cube keeps a shear stress of about 1 GPa, and aged them: it put a vacancy (neutral, and +2) or a proton at each O, or a hydride beside each metal atom, relaxed, undid that and relaxed again, and kept any form that was over 0.04 eV lower with no O–O or metal–metal bond. A wider search can still find lower ones. A sputtered or ALD film isn't made so, and its structure may differ.", "known_errors": "In six cells of different compositions, r²SCAN's search went on with more starts at every O and about 70% more hops, but within its limits on which minima it pairs. That moved the barrier by at most 0.04 eV (3%), and D at 300 °C by at most 0.4 of a decade. An anneal by a learned potential, of 32 ps at up to 900 K, then led to a deeper site in two, by 0.12 and 0.18 eV (9 and 15% of the barrier, and about a decade in D), or in all six, by up to 0.5, if changes that span the cell count. In 14 cells the lowest site and the two weightiest saddles were converged again in a cell eight times as large, in r²SCAN at the lower cutoff and with no new search. The heights of 27 saddles moved by 0.12 eV (root mean square; 9% of the mean barrier), and by up to 0.3, while 1 didn't converge. None of those cells was of lowered density. Some of a site's depth in a hybrid may be a gain of the film's that r²SCAN lacks. The remaining tests were of single hops in such films. At the full cutoff and with opposite finite differences, 12 hops' r²SCAN prefactors moved by 0.08 of a decade (root mean square; 20%), but the harmonic approximation itself wasn't tested. At the same structures, 31 r²SCAN barriers differed in VASP by 0.05 eV (root mean square; 6%). Against the RPA at the same structures, 36 barriers of defects with H were on average 12% lower in r²SCAN, and 7 to 8% in HSE06 and DD-PBE0, while HISS's scattered by 12%. For 24 of bare vacancies, the root mean square difference was 5% in HSE06 and DD-PBE0, 10% in r²SCAN and 14% in HISS.", "lab_check": "For H⁺ in crystalline In₂O₃, HSE06's diffusivity at 450 °C was 6 times the measured one, within our bar of 30 times, but its activation energy was 44% (0.21 eV) too high, which misses our bar of 25%. In amorphous InGaZnO₄, HSE06's diffusivity (a geometric mean of eight cells) was off from four measured ones by a factor of 12 (from the logarithms' root mean square), within the bar of 30, being about 12 times too low at 100 °C and 19 times too high at 400. Its activation energy was 54% (0.44 eV) over the slope through those four, which misses the bar of 25%, and the other methods' were 46 to 68% over. The search was widened after the first comparison, in which HSE06 had a factor of 14 and 61%. The four are from one study, by way of a later paper's figure, of films rich in H whose ratio we took to be 1:1:1, and don't lie on one line: deuterium's slope up to 200 °C is 0.89 eV, and H's from 300 °C is 1.29. In crystalline ZnO, where we set no bar as measured slopes disagree, HSE06's diffusivity at 300 °C was about 85 times two measured ones, which traps may lower. Models of films' anneals and transistors' drift that were built on like calculations have missed their tests against measurements.", "cell": {"name": "cell 6", "atoms": "In24 Zn48 O84", "side_Å": 12.61, "film's_density_g/cm³": 6.17, "defects_per_cm³": "5e+20"}, "search": "384 relaxations and 377 tried hops (17 of them in the last stage) gave 316 minima and 308 saddles that were kept. Of those, 2 sites and 19 tops were converged at 540 eV and kept, which in r²SCAN at 300 °C have 98% of the defect's time and 61% of the resistance. The main ones are given.", "lowest_sites": [{"site": "O 130 (Zn3)", "hydrogen": [{"nearest_O_Å": 1.027, "next_O_Å": 1.53, "between_those_O_Å": 2.53, "nearest_O's_metals": "Zn at 1.95 Å (4 O), Zn at 1.97 Å (4 O), Zn at 2.03 Å (4 O)", "Bader_charge_e": 0.63}], "film's_change": {"furthest_move": "O by 0.50 Å"}, "over_the_lowest_eV": {"r²SCAN": 0.0, "HSE06": 0.0, "DD-PBE0": 0.0, "HISS": 0.0, "HSE06, relaxed": 0.0}, "share_of_the_defect's_time_in_r²SCAN": {"100 °C": "72%", "400 °C": "59%"}}, {"site": "O 149 (Zn3)", "hydrogen": [{"nearest_O_Å": 1.047, "next_O_Å": 1.47, "between_those_O_Å": 2.48, "nearest_O's_metals": "Zn at 1.96 Å (4 O), Zn at 1.99 Å (4 O), Zn at 2.05 Å (4 O)", "Bader_charge_e": 0.63}], "film's_change": {"furthest_move": "O by 0.50 Å"}, "over_the_lowest_eV": {"r²SCAN": 0.05, "HSE06": 0.06, "DD-PBE0": 0.06, "HISS": 0.08, "HSE06, relaxed": 0.06}, "share_of_the_defect's_time_in_r²SCAN": {"100 °C": "28%", "400 °C": "36%"}}], "lowest_way_across_in_r²SCAN": {"steps": 20, "sites": "O 136 (InZn3), O 155 (In2Zn2), O 87 (In2Zn2), O 105 (InZn3), O 129 (InZn3), O 114 (InZn3), O 74 (InZn3), O 109 (InZn3), O 92 (InZn3), O 136 (InZn3)"}, "limiting_steps": [{"step": "the film rearranges about the defect", "top": "a saddle", "sites": ["InZn3"], "H_moves_Å": 1.02, "film's_change": {"furthest_move": "Zn by 1.40 Å", "move_over_0.5_Å": "1 Zn and 1 O", "bonds_broken": "1 Zn–O", "bonds_made": "1 Zn–O"}, "hydrogen": [{"nearest_O_Å": 0.979, "next_O_Å": 2.0, "between_those_O_Å": 2.83, "nearest_O's_metals": "Zn at 2.03 Å (3 O), Zn at 2.03 Å (4 O), In at 2.27 Å (5 O)", "Bader_charge_e": 0.59}], "atoms_within_3.5_Å_of_the_moving_H_xyz": "H 0.00 0.00 0.00; O -0.58 -0.14 -0.77; O 0.63 1.43 1.25; Zn -1.79 1.34 -0.12; Zn 2.25 0.88 0.36; Zn -0.27 -2.09 -1.28; In 0.30 1.30 -2.29; Zn 1.02 -0.16 2.52; O 2.29 -1.08 1.15; O 2.24 0.97 -1.61; O -1.08 2.51 -1.36; O -1.02 -2.93 0.32; O 1.73 -2.23 -1.44; O -0.79 -0.33 3.21; Zn -2.52 -0.16 2.38; O -2.91 1.37 1.32", "imaginary_wavenumber_cm⁻¹": 88, "over_the_lowest_site_eV": {"r²SCAN": 1.05, "HSE06": 1.12, "DD-PBE0": 1.11, "HISS": 1.1, "HSE06, relaxed": 1.12}, "prefactor_from_r²SCAN's_lowest_site_THz": {"100 °C": 11.0, "200 °C": 13.0, "300 °C": 16.0, "400 °C": 18.0}, "share_of_the_network's_resistance_in_r²SCAN": {"100 °C": "20%", "400 °C": "6%"}}, {"step": "the film rearranges about the defect", "top": "a saddle", "sites": ["InZn3"], "H_moves_Å": 1.17, "film's_change": {"furthest_move": "Zn by 1.20 Å", "move_over_0.5_Å": "2 Zn and 1 O", "bonds_broken": "3 Zn–O", "bonds_made": "3 Zn–O"}, "hydrogen": [{"nearest_O_Å": 0.992, "next_O_Å": 1.64, "between_those_O_Å": 2.62, "nearest_O's_metals": "Zn at 1.97 Å (4 O), In at 2.18 Å (6 O)", "Bader_charge_e": 0.6}], "atoms_within_3.5_Å_of_the_moving_H_xyz": "H 0.00 0.00 0.00; O 0.38 -0.34 0.85; O -0.98 0.45 -1.24; Zn -2.04 -0.82 -0.31; Zn 1.94 -1.28 0.08; In 0.28 1.56 1.92; In -0.10 -0.85 -2.61; O 0.72 2.70 0.10; O 1.85 -1.12 -1.88; In -1.06 2.45 -1.06; O -1.50 -2.13 -1.58; O -1.77 2.21 1.31; O -3.18 -0.61 1.09", "imaginary_wavenumber_cm⁻¹": 62, "over_the_lowest_site_eV": {"r²SCAN": 1.04, "HSE06": 1.05, "DD-PBE0": 1.05, "HISS": 0.94, "HSE06, relaxed": 1.04}, "prefactor_from_r²SCAN's_lowest_site_THz": {"100 °C": 4.3, "200 °C": 6.0, "300 °C": 7.4, "400 °C": 8.4}, "share_of_the_network's_resistance_in_r²SCAN": {"100 °C": "16%", "400 °C": "6%"}}, {"step": "the film rearranges about the defect", "top": "a saddle", "sites": ["InZn3"], "H_moves_Å": 0.74, "film's_change": {"furthest_move": "Zn by 1.53 Å", "move_over_0.5_Å": "3 Zn and 2 O", "bonds_broken": "4 Zn–O", "bonds_made": "4 Zn–O"}, "hydrogen": [{"nearest_O_Å": 1.002, "next_O_Å": 1.69, "between_those_O_Å": 2.65, "nearest_O's_metals": "Zn at 2.11 Å (4 O), Zn at 2.12 Å (4 O), In at 2.25 Å (5 O)", "Bader_charge_e": 0.6}], "atoms_within_3.5_Å_of_the_moving_H_xyz": "H 0.00 0.00 0.00; O -0.98 -0.21 -0.04; O 1.42 0.90 0.12; Zn -0.75 1.78 -0.74; Zn -0.62 -1.64 1.46; Zn 2.16 -0.91 0.02; O 1.00 -1.54 -1.52; In -1.15 -1.79 -1.63; O 1.42 -1.87 1.58; O -0.06 1.62 -2.55; Zn 1.41 2.25 1.57; In 1.12 -0.13 -3.16; O -0.55 -0.99 3.24; O -0.34 2.49 2.39", "imaginary_wavenumber_cm⁻¹": 75, "over_the_lowest_site_eV": {"r²SCAN": 1.23, "HSE06": 1.3, "DD-PBE0": 1.29, "HISS": 1.3, "HSE06, relaxed": 1.3}, "prefactor_from_r²SCAN's_lowest_site_THz": {"100 °C": 190.0, "200 °C": 220.0, "300 °C": 250.0, "400 °C": 270.0}, "share_of_the_network's_resistance_in_r²SCAN": {"100 °C": "5%", "400 °C": "15%"}}, {"step": "the proton moves to another O", "top": "a saddle", "sites": ["InZn3", "InZn3"], "H_moves_Å": 1.37, "film's_change": {"furthest_move": "Zn by 0.64 Å", "move_over_0.5_Å": "1 Zn and 1 O", "bonds_broken": "1 Zn–O", "bonds_made": "1 Zn–O"}, "hydrogen": [{"nearest_O_Å": 1.213, "next_O_Å": 1.25, "between_those_O_Å": 2.45, "nearest_O's_metals": "Zn at 2.00 Å (4 O), Zn at 2.04 Å (4 O), In at 2.10 Å (6 O)", "Bader_charge_e": 0.6}], "atoms_within_3.5_Å_of_the_moving_H_xyz": "H 0.00 0.00 0.00; O 1.13 0.43 0.11; O -1.12 -0.44 -0.30; Zn 1.07 -0.03 -1.87; Zn -0.89 -1.58 1.45; O 0.73 -2.21 0.68; In -1.98 1.42 -0.67; Zn 2.27 -1.16 0.52; O -0.91 2.41 0.83; Zn -1.15 -2.13 -1.42; In 1.24 2.44 0.72; O 0.07 1.53 -2.39; O -1.59 -0.17 2.67; O 0.34 -1.60 -2.70; O 2.94 -0.83 -1.45; Zn -0.50 1.33 3.17", "imaginary_wavenumber_cm⁻¹": 889, "over_the_lowest_site_eV": {"r²SCAN": 1.19, "HSE06": 1.28, "DD-PBE0": 1.28, "HISS": 1.37, "HSE06, relaxed": 1.27}, "prefactor_from_r²SCAN's_lowest_site_THz": {"100 °C": 1800.0, "200 °C": 890.0, "300 °C": 580.0, "400 °C": 440.0}, "share_of_the_network's_resistance_in_r²SCAN": {"100 °C": "9%", "400 °C": "3%"}, "sets_the_barrier_in": ["r²SCAN"]}, {"step": "the proton moves to another O", "top": "a saddle", "sites": ["In3", "In2Zn2"], "H_moves_Å": 1.91, "film's_change": {"furthest_move": "O by 0.37 Å", "bonds_made": "2 Zn–O"}, "hydrogen": [{"nearest_O_Å": 1.239, "next_O_Å": 1.26, "between_those_O_Å": 2.48, "nearest_O's_metals": "Zn at 2.01 Å (4 O), Zn at 2.11 Å (4 O), In at 2.17 Å (5 O)", "Bader_charge_e": 0.58}], "atoms_within_3.5_Å_of_the_moving_H_xyz": "H 0.00 0.00 0.00; O 0.42 -0.51 -1.05; O -0.47 0.24 1.14; In -2.05 -1.02 0.27; In 1.61 0.33 1.82; Zn 0.88 -2.37 -0.15; In 1.71 1.10 -1.74; Zn -0.86 -0.16 -2.56; O -2.35 0.31 -1.34; O 1.96 1.96 0.15; O 2.11 -1.54 1.15; O -0.10 2.24 -1.88; O -0.98 -2.74 0.62; In -2.05 2.45 -0.88", "imaginary_wavenumber_cm⁻¹": 1136, "over_the_lowest_site_eV": {"r²SCAN": 1.17, "HSE06": 1.24, "DD-PBE0": 1.25, "HISS": 1.33, "HSE06, relaxed": 1.24}, "prefactor_from_r²SCAN's_lowest_site_THz": {"100 °C": 2900.0, "200 °C": 1100.0, "300 °C": 690.0, "400 °C": 500.0}, "share_of_the_network's_resistance_in_r²SCAN": {"100 °C": "0%", "400 °C": "2%"}, "sets_the_barrier_in": ["HISS"]}, {"step": "the proton turns on its O", "top": "a saddle", "sites": ["InZn3"], "H_moves_Å": 1.75, "film's_change": {"furthest_move": "O by 0.59 Å", "move_over_0.5_Å": "2 O", "bonds_broken": "2 In–O", "bonds_made": "2 Zn–O"}, "hydrogen": [{"nearest_O_Å": 0.981, "next_O_Å": 1.98, "between_those_O_Å": 2.87, "nearest_O's_metals": "Zn at 2.01 Å (4 O), Zn at 2.08 Å (4 O), Zn at 2.41 Å (5 O), In at 2.52 Å (6 O)", "Bader_charge_e": 0.58}], "atoms_within_3.5_Å_of_the_moving_H_xyz": "H 0.00 0.00 0.00; O -0.64 -0.32 -0.67; O 1.00 1.50 0.82; In -1.01 1.98 0.31; Zn 0.82 -1.19 -1.74; Zn -0.42 -2.28 0.71; Zn 0.54 0.14 2.48; O 1.17 -1.55 1.66; O 2.43 -0.33 -0.97; O -1.35 0.81 2.18; Zn -2.53 -0.56 -1.50; O 0.84 -2.93 -0.78; O -2.30 -2.03 1.13; In 2.63 1.87 -0.59; O -0.50 2.96 -1.54; In 3.12 -1.35 0.74", "imaginary_wavenumber_cm⁻¹": 159, "over_the_lowest_site_eV": {"r²SCAN": 1.25, "HSE06": 1.26, "DD-PBE0": 1.27, "HISS": 1.23, "HSE06, relaxed": 1.27}, "prefactor_from_r²SCAN's_lowest_site_THz": {"100 °C": 38.0, "200 °C": 44.0, "300 °C": 49.0, "400 °C": 54.0}, "share_of_the_network's_resistance_in_r²SCAN": {"100 °C": "0%", "400 °C": "0%"}, "sets_the_barrier_in": ["HSE06", "DD-PBE0", "HSE06, relaxed"]}], "long-range_barrier_eV": {"r²SCAN": 1.19, "HSE06": 1.26, "DD-PBE0": 1.26, "HISS": 1.33, "HSE06, relaxed": 1.26}, "its_range_across_methods": {"eV": 0.15, "percent_of_their_mean": 12}, "that_barrier_plus_the_lowest_site's_formation_energy_eV": {"r²SCAN": -0.13, "HSE06": 0.08, "DD-PBE0": 0.38, "HISS": 0.46, "HSE06, relaxed": 0.11}, "level_(+1/−1)_between_the_lowest_forms,_with_H⁻_alone_at_−1,_from_the_conduction_edge_eV": {"r²SCAN": 1.1, "HSE06": 0.95, "DD-PBE0": 0.65, "HISS": 0.59, "HSE06, relaxed": 0.91}, "that_level_with_the_lower_of_H⁻_and_a_hydroxyl_beside_two_trapped_electrons_eV": {"r²SCAN": 1.05, "HSE06": 0.9, "DD-PBE0": 0.6, "HISS": 0.59, "HSE06, relaxed": 0.86}, "methods_agree_on_that_one's_sign": true, "note_on_it": "In r²SCAN it rests on a shallow trap, whose electrons the band may take in a larger cell.", "diffusivity": {"100 °C": {"log10_of_D_in_cm²/s": {"r²SCAN": -15.6, "HSE06": -16.4, "DD-PBE0": -16.4, "HISS": -17.4, "HSE06, relaxed": -16.3}, "range_in_decades": 1.9, "log10_of_D_at_the_edge": "the same", "proton's_over_deuteron's_in_r²SCAN": 1.5}, "200 °C": {"log10_of_D_in_cm²/s": {"r²SCAN": -12.5, "HSE06": -13.1, "DD-PBE0": -13.1, "HISS": -13.8, "HSE06, relaxed": -13.0}, "range_in_decades": 1.4, "log10_of_D_at_the_edge": "the same", "proton's_over_deuteron's_in_r²SCAN": 1.3}, "300 °C": {"log10_of_D_in_cm²/s": {"r²SCAN": -10.4, "HSE06": -10.9, "DD-PBE0": -10.9, "HISS": -11.5, "HSE06, relaxed": -10.8}, "range_in_decades": 1.1, "log10_of_D_at_the_edge": "the same", "proton's_over_deuteron's_in_r²SCAN": 1.3}, "400 °C": {"log10_of_D_in_cm²/s": {"r²SCAN": -8.9, "HSE06": -9.3, "DD-PBE0": -9.3, "HISS": -9.8, "HSE06, relaxed": -9.3}, "range_in_decades": 0.9, "log10_of_D_at_the_edge": "the same", "proton's_over_deuteron's_in_r²SCAN": 1.2}}, "Arrhenius_fit_of_D": {"activation_energy_eV": {"r²SCAN": 1.11, "HSE06": 1.17, "DD-PBE0": 1.18, "HISS": 1.27, "HSE06, relaxed": 1.17}, "log10_of_D0_in_cm²/s": {"r²SCAN": -0.7, "HSE06": -0.5, "DD-PBE0": -0.5, "HISS": -0.3, "HSE06, relaxed": -0.6}}, "notes": ["The defect was undone at 90 minima of charge +1, and the film gained under 0.05 eV at each."], "run_times": ["rough r²SCAN relaxations of a search, in our DFT code, 88 runs (156 atoms): 41 to 199 s each on 4 vCPUs (AMD EPYC, Intel Xeon).", "rough r²SCAN searches for saddles, from guesses or nudged elastic bands, with their descents, in our DFT code, 120 runs (157 atoms): 399 to 3,192 s each on 4 vCPUs (AMD EPYC).", "rough r²SCAN searches for saddles, from guesses or nudged elastic bands, with their descents, in our DFT code, 17 runs (157 atoms): 48 to 539 s each on 8 vCPUs (AMD EPYC, Intel Xeon).", "rough r²SCAN relaxations of a search, in our DFT code, 8 runs (156 atoms): 21 to 144 s each on 8 vCPUs (AMD EPYC, Intel Xeon).", "r²SCAN relaxation and single point, in our DFT code, 2 runs (157 atoms): 12 to 13 s each on one H200.", "single points in HSE06, DD-PBE0, HISS, with the search for lower states, in our DFT code, 14 runs (157 atoms): 34 to 49 s each on one H200.", "HSE06 relaxation and single point, in our DFT code, 2 runs (157 atoms): 18 to 19 s each on one H200.", "the whole cell's rough r²SCAN force constants, by finite differences, in our DFT code, 14 runs (157 atoms): 100 to 118 s each on one H200.", "r²SCAN saddle search and single point, in our DFT code, 12 runs (157 atoms): 12 to 16 s each on one H200.", "HSE06 saddle search and single point, in our DFT code, 12 runs (157 atoms): 23 to 34 s each on one H200.", "the molecule H₂ in each method, in our DFT code (2 atoms): 80 s on one H200.", "r²SCAN saddle search and single point, in our DFT code, 7 runs (157 atoms): 214 to 389 s each on 8 vCPUs (AMD EPYC, Intel Xeon).", "single points in HSE06, DD-PBE0, HISS, with the search for lower states, in our DFT code, 7 runs (157 atoms): 37 to 56 s each on one H100.", "HSE06 saddle search and single point, in our DFT code, 7 runs (157 atoms): 27 to 34 s each on one H100.", "the whole cell's rough r²SCAN force constants, by finite differences, in our DFT code, 7 runs (157 atoms): 119 to 164 s each on one H100."]}